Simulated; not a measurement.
{"material": "amorphous SiO₂/largely crystalline HfO₂ with an oxide layer of 50% C and 50% Y", "family": "dipole layers between amorphous silica and largely crystalline hafnia", "design": {"dopant": "Y", "codopant": "C", "share": 50}, "added_cations_1e14_per_cm2": {"C": 3.63, "Y": 3.63}, "method": "Learned potentials made this structure. NEP89 quenched the two films, and PET-MAD relaxed them, and then, with every mass set to 25 u, melted the middle of the stack at 5000 K, held it at 3200 K for 4.5 ps, cooled it to 1400 K in 9 ps and then to 100 K, and relaxed it. r²SCAN at 500 eV (PAW, Γ point, dipole correction) then relaxed it for up to 12 steps, towards 0.12 eV/Å. Atoms tagged 0 stayed where the potentials put them, and those tagged 2 moved as one body. The undoped stacks' and crystalline oxides' values were calculated beforehand in the DFT code, with the same PAW files. A threshold shift is the vacuum step of a blank, which is the same stack with a layer of HfO₂, less this stack's. In trials with C alone, no chain of bonds joined the silica to the hafnia in 12 of 16 cells. The shift of such a cell is that of two separate faces with the oxide between them, and not of a bonded gate stack. About half of the carbon was free CO₂.", "check_against_measurements": "This method missed its check: for six elements, differences between mean shifts were 0.32 V off, where 0.25 was allowed and predicting no change gives 0.44. That supports a large change's direction, and not its size. The other quantities are unchecked. No measured shift was compared for C. Measured with Y alone, in other stacks: −0.14 V for 0.1 nm of its oxide, and −0.22 V for 0.7 nm (Zheng et al., IEEE Transactions on Electron Devices, 2022).", "limits": "There is no silicon channel, gate metal or fixed charge, and the layer was put at the interface by hand. The potentials have no explicit long-range electrostatics. PET-MAD's energies favour large dipoles more than r²SCAN's do, so it probably exaggerates differences between layers. The slab's free faces can set its gap. The melt's height is fixed by an assumed volume for each oxide, which the added thickness mostly repeats.", "note": "This is one small glass. Its step scatters from glass to glass by 0.6 to 1.2 V, depending on the layer, so only the mean of many is a prediction. A state's shares are as the DFT code divides it among the atoms, and another division would give other shares.", "zero_of_the_shifts": "The blank only adds HfO₂ to HfO₂, which should shift nothing, yet its vacuum step lies 0.26 ± 0.05 V from that of the stack with no layer, for an unknown cause. So the zero of these shifts is unsure by about that much, and those from the blank were mostly more negative than the measured ones.", "threshold_shift_of_all_cells_V": {"mean": -0.481, "standard_error": 0.088, "cells": 124, "mean_from_the_stack_with_no_layer": -0.215}, "r2SCAN": {"vacuum_step_hafnia_less_silica_eV": -0.334, "slab_gap_eV": 4.279, "highest_filled_state_shares": {"O": 0.94, "Si": 0.0, "Hf": 0.04, "C": 0.0, "Y": 0.02}, "lowest_empty_state_shares": {"O": 0.64, "Si": 0.23, "Hf": 0.02, "C": 0.04, "Y": 0.07}, "threshold_shift_V": -1.521, "largest_force_left_eV_per_angstrom": 1.017, "dopants": {"C": {"effective_coordination_number": 2.24, "oxygen_bond_angstrom": 1.195, "share_of_its_oxygens_on_Si": 0.0, "share_of_its_oxygens_on_Hf": 0.0}, "Y": {"effective_coordination_number": 5.29, "oxygen_bond_angstrom": 2.261, "share_of_its_oxygens_on_Si": 0.27, "share_of_its_oxygens_on_Hf": 0.47}}, "Si_O_Si_bridges": 45, "oxygens_on_one_Si": 6, "O_O_bonds": 0}, "structure_from_the_learned_potentials": {"cell_angstrom": [10.5, 10.5, 30.0], "elements": "O O O O O O O O O O Si O O Si O Si O Si Si Si O O Si O Si Si O O O O O O O O O Si Si Si Si O O O O Si Si Si Si O O O O O O Si O Si Si Si O Si Si O O O Si O O O O O O O Hf O O Hf O O O Hf Hf O Hf O Hf Hf Hf Hf O Hf O O Hf O O O Hf Hf Hf O O O O O O O O O O O O Hf Hf O Hf Hf O O O Hf O O Hf O O O O O Hf O O O O O O Hf O O Hf O O O O Hf O O C C O C O O O O O O Y O Y O O Y C O Y O", "tags": "0000001010011001100101110011100000010111111100110101001010111010101111111112112222111122112121221122222111122212112212111111212121221221221122221111111111111111111111", "positions_angstrom": [[5.554, 1.892, 6.316], [6.562, 4.452, 5.808], [10.26, 9.547, 7.753], [0.335, 1.472, 8.872], [4.855, 10.169, 7.68], [3.696, 0.195, 5.34], [7.751, 4.152, 12.589], [0.95, 10.071, 5.426], [2.212, 0.582, 11.846], [6.982, 8.707, 7.781], [5.445, 3.518, 6.61], [5.494, 7.327, 15.086], [5.372, 8.79, 12.681], [2.313, 3.588, 6.244], [0.058, 5.784, 8.019], [3.32, 7.853, 9.583], [5.253, 1.968, 15.198], [0.138, 5.9, 6.404], [1.889, 1.726, 8.476], [5.282, 7.405, 13.523], [4.656, 7.613, 8.585], [2.06, 7.101, 8.891], [8.385, 10.469, 17.451], [8.316, 4.031, 9.648], [2.177, 0.62, 5.8], [10.296, 10.442, 9.082], [1.543, 8.484, 17.125], [4.805, 0.528, 11.414], [7.925, 2.077, 11.271], [8.821, 9.131, 5.723], [3.919, 3.954, 6.152], [5.776, 3.847, 8.2], [0.394, 7.495, 6.054], [2.238, 0.575, 7.408], [6.264, 9.827, 5.54], [5.908, 9.82, 11.564], [7.304, 8.705, 6.168], [3.358, 0.415, 10.685], [0.688, 6.332, 9.368], [10.265, 1.857, 19.09], [8.841, 0.097, 9.787], [9.068, 6.287, 12.443], [3.235, 7.271, 11.111], [2.368, 7.463, 12.473], [7.601, 5.665, 6.25], [6.919, 4.729, 9.004], [8.559, 0.596, 11.311], [3.32, 9.474, 9.871], [7.612, 5.646, 7.872], [5.393, 4.235, 15.643], [9.173, 5.46, 5.803], [9.984, 0.342, 12.154], [2.057, 3.175, 7.791], [10.387, 9.056, 6.21], [0.763, 9.753, 10.18], [5.102, 0.3, 6.196], [7.764, 5.64, 13.242], [5.566, 8.991, 8.546], [1.191, 6.369, 12.683], [0.903, 10.123, 11.748], [7.572, 3.651, 11.066], [7.103, 7.134, 5.713], [6.353, 6.388, 12.831], [1.957, 2.213, 5.377], [10.444, 6.228, 11.624], [1.336, 4.87, 5.894], [6.024, 9.231, 10.071], [10.44, 3.668, 13.914], [3.541, 7.281, 13.601], [10.356, 7.34, 10.398], [3.0, 1.597, 9.648], [7.395, 10.233, 12.024], [4.739, 3.21, 19.453], [1.25, 4.48, 20.857], [8.409, 6.979, 21.009], [1.361, 7.277, 23.128], [4.996, 7.81, 17.401], [8.23, 4.536, 20.334], [8.361, 5.911, 24.604], [10.111, 4.612, 24.233], [4.863, 2.028, 23.131], [4.863, 5.908, 24.6], [10.055, 5.64, 20.462], [8.398, 1.794, 20.937], [1.378, 3.105, 19.398], [8.408, 8.256, 19.359], [6.609, 9.861, 24.23], [6.614, 4.615, 24.231], [10.266, 4.369, 18.733], [6.7, 0.576, 20.445], [6.61, 8.388, 22.838], [1.224, 4.155, 16.364], [1.36, 2.026, 23.132], [5.118, 9.814, 20.527], [1.36, 8.717, 24.653], [8.359, 0.659, 24.607], [4.752, 8.217, 19.303], [10.089, 0.488, 20.544], [10.109, 9.862, 24.231], [3.112, 3.138, 22.847], [10.111, 3.138, 22.845], [8.358, 8.718, 24.65], [4.864, 3.468, 24.657], [2.199, 3.345, 13.499], [1.231, 9.8, 20.498], [6.669, 7.258, 19.194], [4.787, 6.99, 20.977], [4.858, 0.659, 24.603], [10.111, 8.388, 22.841], [3.111, 8.389, 22.841], [3.019, 4.314, 19.029], [8.36, 7.276, 23.126], [3.036, 5.649, 20.582], [1.407, 7.014, 20.987], [4.86, 7.277, 23.126], [3.112, 4.612, 24.233], [1.416, 1.779, 21.02], [1.362, 5.907, 24.601], [7.18, 9.946, 18.507], [6.518, 5.644, 20.502], [8.561, 6.916, 17.182], [4.81, 4.437, 21.016], [1.513, 8.292, 19.17], [8.434, 1.545, 17.368], [8.362, 3.469, 24.657], [8.423, 9.737, 20.736], [10.108, 5.859, 22.645], [3.107, 1.844, 19.04], [8.361, 2.026, 23.133], [4.828, 1.751, 21.008], [1.36, 3.466, 24.66], [3.104, 0.61, 22.646], [6.505, 2.166, 19.146], [3.111, 5.861, 22.647], [10.107, 0.61, 22.648], [3.166, 0.432, 20.473], [4.861, 8.716, 24.654], [6.608, 0.61, 22.647], [8.439, 2.984, 18.851], [3.062, 7.0, 19.05], [1.358, 0.658, 24.605], [6.613, 5.86, 22.643], [6.614, 3.139, 22.844], [3.11, 9.864, 24.231], [0.741, 6.244, 15.764], [2.868, 5.637, 16.146], [1.649, 5.324, 16.108], [1.077, 3.506, 13.713], [1.451, 8.838, 12.618], [5.34, 3.096, 15.419], [6.251, 4.589, 10.529], [9.672, 9.693, 18.335], [8.026, 5.598, 14.816], [1.19, 0.785, 15.096], [8.534, 9.712, 16.048], [3.184, 10.106, 15.167], [3.41, 7.758, 16.076], [3.199, 9.533, 18.997], [10.019, 8.226, 16.386], [5.752, 4.876, 18.739], [7.84, 4.16, 17.373], [9.498, 4.848, 16.357], [2.186, 0.212, 15.139], [0.596, 5.133, 10.534], [6.523, 6.16, 16.935], [10.203, 7.233, 19.14]]}, "structure_after_r2SCAN": {"cell_angstrom": [10.5, 10.5, 30.0], "elements": "O O O O O O O O O O Si O O Si O Si O Si Si Si O O Si O Si Si O O O O O O O O O Si Si Si Si O O O O Si Si Si Si O O O O O O Si O Si Si Si O Si Si O O O Si O O O O O O O Hf O O Hf O O O Hf Hf O Hf O Hf Hf Hf Hf O Hf O O Hf O O O Hf Hf Hf O O O O O O O O O O O O Hf Hf O Hf Hf O O O Hf O O Hf O O O O O Hf O O O O O O Hf O O Hf O O O O Hf O O C C O C O O O O O O Y O Y O O Y C O Y O", "tags": "0000001010011001100101110011100000010111111100110101001010111010101111111112112222111122112121221122222111122212112212111111212121221221221122221111111111111111111111", "positions_angstrom": [[5.554, 1.892, 6.316], [6.562, 4.452, 5.808], [10.26, 9.547, 7.753], [0.335, 1.472, 8.872], [4.855, 10.169, 7.68], [3.696, 0.195, 5.34], [7.716, 4.237, 12.631], [0.95, 10.071, 5.426], [2.244, 0.604, 11.825], [6.982, 8.707, 7.781], [5.445, 3.518, 6.61], [5.538, 7.644, 15.075], [5.325, 8.856, 12.605], [2.313, 3.588, 6.244], [0.058, 5.784, 8.019], [3.315, 7.869, 9.569], [5.761, 2.072, 15.835], [0.138, 5.9, 6.404], [1.889, 1.726, 8.476], [5.249, 7.509, 13.519], [4.656, 7.613, 8.585], [2.102, 7.123, 8.79], [8.609, 11.91, 17.277], [8.316, 4.045, 9.664], [2.177, 0.62, 5.8], [10.296, 10.442, 9.082], [1.852, 9.575, 16.908], [4.846, 0.602, 11.351], [7.971, 2.137, 11.322], [8.821, 9.131, 5.723], [3.919, 3.954, 6.152], [5.776, 3.847, 8.2], [0.394, 7.495, 6.054], [2.238, 0.575, 7.408], [6.264, 9.827, 5.54], [5.926, 9.879, 11.534], [7.304, 8.705, 6.168], [3.39, 0.443, 10.663], [0.759, 6.35, 9.322], [10.68, 3.276, 18.899], [8.856, 0.128, 9.811], [9.001, 6.296, 12.149], [3.138, 7.273, 11.075], [2.361, 7.477, 12.493], [7.601, 5.665, 6.25], [6.919, 4.729, 9.004], [8.582, 0.646, 11.335], [3.348, 9.49, 9.868], [7.612, 5.646, 7.872], [5.802, 4.326, 16.403], [9.173, 5.46, 5.803], [10.009, 0.344, 12.168], [2.057, 3.175, 7.791], [10.387, 9.056, 6.21], [0.788, 9.775, 10.17], [5.102, 0.3, 6.196], [7.775, 5.787, 13.152], [5.566, 8.991, 8.546], [1.125, 6.431, 12.695], [0.932, 10.147, 11.736], [7.585, 3.71, 11.11], [7.103, 7.134, 5.713], [6.313, 6.475, 12.839], [1.957, 2.213, 5.377], [10.47, 6.252, 11.539], [1.336, 4.87, 5.894], [6.056, 9.271, 10.048], [10.83, 3.627, 13.361], [3.571, 7.284, 13.552], [10.443, 7.377, 10.324], [3.009, 1.617, 9.63], [7.41, 10.273, 12.025], [5.148, 4.657, 19.248], [1.678, 5.938, 20.708], [8.78, 8.452, 20.873], [1.768, 8.75, 22.957], [5.39, 9.135, 17.105], [8.639, 6.003, 20.215], [8.768, 7.384, 24.433], [10.519, 6.085, 24.062], [5.271, 3.501, 22.96], [5.271, 7.382, 24.429], [10.453, 7.08, 20.294], [8.811, 3.283, 20.766], [1.784, 4.551, 19.227], [8.796, 9.783, 19.305], [7.017, 11.334, 24.059], [7.021, 6.088, 24.06], [10.711, 5.811, 18.635], [7.055, 2.065, 20.311], [7.017, 9.861, 22.667], [1.432, 4.861, 16.244], [1.768, 3.499, 22.961], [5.497, 11.27, 20.283], [1.767, 10.19, 24.482], [8.766, 2.132, 24.436], [5.196, 9.666, 18.975], [10.519, 1.995, 20.416], [10.516, 11.336, 24.06], [3.519, 4.611, 22.676], [10.519, 4.611, 22.674], [8.765, 10.191, 24.479], [5.272, 4.941, 24.486], [2.663, 3.526, 13.47], [1.57, 11.241, 20.214], [7.181, 8.678, 18.905], [5.202, 8.48, 20.716], [5.265, 2.132, 24.432], [10.519, 9.861, 22.67], [3.518, 9.862, 22.67], [3.418, 5.745, 18.893], [8.768, 8.749, 22.955], [3.464, 7.09, 20.41], [1.846, 8.486, 20.75], [5.268, 8.75, 22.955], [3.52, 6.085, 24.062], [1.812, 3.221, 20.849], [1.769, 7.38, 24.43], [7.477, 11.394, 18.415], [6.926, 7.113, 20.321], [9.129, 8.142, 16.329], [5.23, 5.891, 20.831], [1.884, 9.67, 18.95], [8.73, 2.985, 17.253], [8.769, 4.942, 24.486], [8.837, 11.253, 20.625], [10.516, 7.332, 22.474], [3.527, 3.25, 18.871], [8.769, 3.499, 22.962], [5.218, 3.202, 20.834], [1.768, 4.939, 24.49], [3.511, 2.083, 22.475], [6.922, 3.644, 19.027], [3.518, 7.334, 22.476], [10.514, 2.083, 22.477], [3.572, 1.841, 20.276], [5.268, 10.19, 24.483], [7.016, 2.084, 22.476], [8.881, 4.417, 18.752], [3.468, 8.355, 18.726], [1.765, 2.131, 24.434], [7.02, 7.334, 22.472], [7.021, 4.612, 22.673], [3.517, 11.337, 24.06], [1.559, 7.026, 15.756], [3.42, 5.915, 16.199], [2.172, 5.888, 16.058], [1.502, 3.586, 13.419], [1.473, 8.881, 12.628], [5.796, 3.197, 16.114], [6.258, 4.624, 10.531], [9.935, 11.076, 18.029], [8.22, 6.037, 14.648], [1.476, 0.821, 14.64], [8.649, 11.168, 15.867], [3.597, 10.365, 14.724], [3.611, 8.183, 16.336], [3.564, 10.898, 18.812], [10.297, 9.838, 16.08], [6.139, 6.349, 18.572], [8.36, 5.696, 17.371], [9.928, 6.101, 16.049], [2.543, 0.347, 14.704], [0.7, 5.168, 10.494], [7.033, 7.428, 16.771], [10.492, 8.672, 18.957]]}, "run_times": ["melt and quench of 2 cells with the learned potential PET-MAD, 64 runs (166 atoms): 2,106 to 6,745 s each on 4 vCPUs (AMD EPYC, Intel Xeon).", "r²SCAN relaxation, 125 runs (166 atoms): 161 to 999 s each on 16 vCPUs (AMD EPYC, Intel Xeon).", "HSE06 single point, 4 runs (166 atoms): 435 to 1,223 s each on 16 vCPUs (AMD EPYC, Intel Xeon)."]}